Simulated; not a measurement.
{"formula": "SrBi2Ta2O9", "space_group": "Cmc2_1", "property": "core-level binding energy in X-ray photoemission", "of": {"line": "Sr 3d5/2"}, "method": {"name": "HSE06 without the valence electrons' spin–orbit coupling, with a core electron taken out of one atom in a supercell of 112 atoms, and the valence electrons relaxed (ΔSCF)", "program": "dft", "known_error": "In our tests without moments, this calculation in HSE06 put 15 measured lines of elements past Ti too low by 0.4 to 2.8 eV, so only differences between one element's crystals should be set against measurements."}, "notes": ["The hole leaves the supercell charged. The DFT code adds 0.34 eV for its periodic images, with the electrons' permittivity of 5.1 to 5.2 that it gives in r²SCAN.", "Counted from the valence band's top, an energy tells as much of that top as of the atom's charge, and a spectrum that is counted from the Fermi level would lie higher.", "The energies are the calculation's own, with no measured line to set their scale. In the supercell, the DFT code's search for a lower state of the electrons was off. Satellites, vibrations and surfaces are left out."], "values": {"binding_energy_from_the_valence_band_top_eV": 129.36, "counted_from": "the valence band's top"}, "structure": {"cell": {"a": 25.136, "b": 5.553, "c": 5.558}, "sites": [["Sr", "4a", 0, 0.2479, 0], ["Bi", "8b", 0.1999, 0.2819, 0.0865], ["Ta", "8b", 0.0833, 0.2521, 0.4971], ["O", "4a", 0, 0.2068, 0.4828], ["O", "8b", 0.0675, 0.491, 0.7453], ["O", "8b", 0.0836, 0.0132, 0.2252], ["O", "8b", 0.1567, 0.317, 0.4772], ["O", "8b", 0.2502, 0.0203, 0.2954]], "relaxed_in": "r²SCAN", "starting_structure": "a measured one from the Crystallography Open Database"}, "ground_state": {"method": "r²SCAN", "program": "dft", "energy_above_hull_meV_per_atom": 0, "magnetic_order": "none"}, "notes_on_the_results": {"notes": ["The same calculation in plain r²SCAN gives 131.30 eV. Part of that difference is the core's own, and alike in all of the element's crystals.", "The remaining notes are on the crystal's structure and ground state.", "Without spin–orbit coupling, a wide gap in r²SCAN of an oxide of Bi is typically within about 10% of the measured edge of absorption."]}, "run_times": {"this_property": ["HSE06 single point (28 atoms, 16 k-points): 45 s on 16 vCPUs (AMD EPYC).", "r²SCAN DFPT permittivity and Born charges with their ground state (28 atoms, 60 k-points, further k-points of its own for the field's response): 49 s on 16 vCPUs (AMD EPYC).", "pydefect, image-charge correction: 2 s on 4 vCPUs (AMD EPYC).", "HSE06 ΔSCF core-level binding energy from a ground state and a spin-polarised core-hole run (112 atoms, 4 k-points): 57 min on 32 vCPUs (Intel Xeon).", "r²SCAN single point (28 atoms, 16 k-points): 13 s on 4 vCPUs (AMD EPYC).", "r²SCAN ΔSCF core-level binding energy from a ground state and a spin-polarised core-hole run (112 atoms, 4 k-points): 2.4 min on 16 vCPUs (AMD EPYC).", "Together these used 32 vCPU-hours."]}}